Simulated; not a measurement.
{"formula": "Ba4Y2Cu6O13", "space_group": "Pmmm", "property": "Bader charges", "method": {"name": "r²SCAN, with Bader's analysis of the density", "program": "our DFT code", "known_error": "In our tests on over 100 crystals, our DFT code's and VASP's mean charges of an element differed by 0.01 e in the median, and by about 0.3 e at most, in perchlorates, where our DFT code's match a calculation with all the electrons."}, "notes": ["Sites are numbered by element in the order of the structure's list, and are given only where an element's atoms differ by 0.05 e or more.", "A Bader charge is not an oxidation state: in a salt it's usually smaller, and in an alloy it also counts how the atoms share the space.", "Our own script averages the atoms' charges, and gives any maximum of the density on a bond between two like atoms of a non-metal or metalloid to those atoms.", "Electrons between the atoms, as in an electride, count as an atom's unless the density has a maximum there.", "The remaining notes are on the crystal's structure and ground state.", "r²SCAN binds monovalent Cu in oxides too weakly against divalent Cu and the metal, by about 0.1 eV for each Cu atom in our test against measurement. So it makes Cu₂O unstable against CuO and Cu, though the real one is stable.", "Without a U, r²SCAN can turn an insulating oxide or halide with moments into a metal.", "r²SCAN can give a metal moments that are too large, or that the real one lacks, and can choose the wrong order."], "caution": "The crystal's structure or ground state is in some doubt; see the notes after the results.", "structure": {"cell": {"a": 3.867, "b": 7.659, "c": 11.747}, "sites": [["Ba", "4u", 0, 0.2436, 0.3119], ["Y", "2m", 0, 0.251, 0], ["Cu", "1d", 0.5, 0, 0.5], ["Cu", "1h", 0.5, 0.5, 0.5], ["Cu", "2s", 0.5, 0, 0.1399], ["Cu", "2t", 0.5, 0.5, 0.1404], ["O", "1c", 0, 0, 0.5], ["O", "2q", 0, 0, 0.122], ["O", "2r", 0, 0.5, 0.1218], ["O", "2s", 0.5, 0, 0.3413], ["O", "2t", 0.5, 0.5, 0.3491], ["O", "4v", 0.5, 0.2501, 0.1215]], "relaxed_in": "r²SCAN", "starting_structure": "a calculated one from the Materials Project"}, "values": {"mean_charges_e": {"Ba": 1.54, "Y": 2.24, "Cu": 0.98, "O": -1.27}, "charges_of_unlike_sites_e": {"Cu1": 1.06, "Cu2": 0.44, "Cu3": 1.1, "Cu4": 1.1, "O1": -1.17, "O2": -1.29, "O3": -1.29, "O4": -1.25, "O5": -1.3, "O6": -1.28}, "mean_basin_volumes_Å3": {"Ba": 22.7, "Y": 11.8, "Cu": 12.0, "O": 12.4}}, "ground_state": {"method": "r²SCAN", "program": "our DFT code", "energy_above_hull_meV_per_atom": 4, "magnetic_order": "antiferromagnetic"}, "notes_on_the_results": {"notes": ["The remaining notes are on the crystal's structure and ground state.", "Learned potentials relaxed some other structures of this formula and put them higher, and DFT didn't calculate them, so one may still be lower."]}, "run_times": {"this_property": ["Our DFT code, r²SCAN single point with Bader charges (50 atoms, 150 k-points, spin-polarised): 4.5 min on 16 vCPUs (AMD EPYC)."]}}